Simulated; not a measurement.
{"formula": "ScTa4B6", "space_group": "Cmmm", "property": "surface energy and work function", "of": {"face": "(0 2 1)", "termination": "half a plane of Sc, with Ta at 0.35 Å beneath it as cut"}, "method": {"name": "r²SCAN on a slab", "program": "dft", "known_error": "In our r²SCAN tests, work functions were 0.2 eV too low on average and up to 0.7 (37 faces of 16 crystals), and five elements' mean surface energies within 21% of measurement; compounds' are untested."}, "notes": ["The surface stress is rough: in our test on one face of a metal, it went from 0.8 to 1.9 N/m with the mesh and the thickness.", "The cut leaves half of one plane on each side, and a face that ends in a whole plane can have very different values.", "The cut breaks 32.2 Ta–B (2.38 to 2.44 Å), 26.8 Ta–Ta (2.92 to 3.33 Å), 16.1 Sc–B (2.46 to 2.52 Å), 5.4 Sc–Ta (3.06 Å) and 2.7 Sc–Sc (3.33 Å) bonds per nm², for the two new faces together.", "The slab is bare and stoichiometric. A learned potential (PET-OMat) chose its cut and starting positions, from which r²SCAN relaxed it. A reconstruction may have been missed, and no other thickness was tried.", "The values leave out spin–orbit coupling."], "values": {"surface_energy_J_per_m2": 4.36, "work_function_eV": 3.58, "tensile_surface_stress_averaged_over_directions_N_per_m": 3.8, "outer_atoms_move_out_from_slab_middle_A": {"Sc": 0.03}}, "structure": {"cell": {"a": 3.139, "b": 22.796, "c": 3.327}, "sites": [["Sc", "2a", 0, 0, 0], ["Ta", "4i", 0, 0.3849, 0], ["Ta", "4j", 0, 0.1946, 0.5], ["B", "4i", 0, 0.2731, 0], ["B", "4j", 0, 0.0828, 0.5], ["B", "4j", 0, 0.4598, 0.5]], "relaxed_in": "r²SCAN", "starting_structure": "a calculated one, made by putting other elements into a structure from the Materials Project or the Crystallography Open Database and relaxing it with the learned potential PET-OMat", "slab": {"atoms": 88, "thickness_A": 12.8, "surface_cell": {"a": 3.14, "b": 23.75, "gamma": 90.0}}}, "ground_state": {"method": "r²SCAN", "program": "dft", "energy_above_hull_meV_per_atom": 0, "magnetic_order": "none"}, "notes_on_the_results": {"notes": ["Another cut of this face gives 4.13 J/m², as the mean of its two sides.", "Another cut of this face gives 4.12 J/m², as the mean of its two sides."]}, "run_times": {"this_property": ["The learned potential PET-OMat, first guess at the structure, which DFT may not use (11 atoms): 9 s on 4 vCPUs (AMD EPYC).", "The learned potential PET-OMat, screening and relaxations of candidate slabs, 4 runs (at most 112 atoms): from 27 s (1 face) to 3.6 min (15 faces) on 16 vCPUs (Intel Xeon), summing to 5.8 min.", "r²SCAN relaxation in a fixed cell, 6 runs (cell with vacuum): from 7 s (11 atoms, 132 k-points, 5 steps) to 1.7 min (88 atoms, 24 k-points, 6 steps) on 16 vCPUs (AMD EPYC), summing to 6.1 min.", "r²SCAN single point (11 atoms, 306 k-points, cell with vacuum): 55 s on 4 vCPUs (Intel Xeon).", "r²SCAN single point, 9 runs: from 17 s (11 atoms, 1,836 k-points) to 1.7 min (88 atoms, 54 k-points, cell with vacuum) on 16 vCPUs, summing to 7.7 min.", "Together these used 5.3 vCPU-hours.", "These runs were for 6 cuts of its faces together."]}}